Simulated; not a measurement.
{"formula": "Rb3Sb2Br9", "space_group": "P-3m1", "property": "Bader charges", "method": {"name": "r²SCAN+rVV10, with Bader's analysis of the density", "program": "our DFT code", "known_error": "In our tests on over 100 crystals, our DFT code's and VASP's mean charges of an element differed by 0.01 e in the median, and by about 0.3 e at most, in perchlorates, where our DFT code's match a calculation with all the electrons."}, "notes": ["Sites are numbered by element in the order of the structure's list, and are given only where an element's atoms differ by 0.05 e or more.", "A Bader charge is not an oxidation state: in a salt it's usually smaller, and in an alloy it also counts how the atoms share the space.", "Our own script averages the atoms' charges, and gives any maximum of the density on a bond between two like atoms of a non-metal or metalloid to those atoms.", "The values leave out spin–orbit coupling.", "The remaining notes are on the crystal's structure and ground state.", "A real form can lie above another if it is made at high pressure or temperature. DFT can also misrank two forms, as r²SCAN puts rutile above anatase, and hcp Co above bcc.", "The gap of a halide in r²SCAN+rVV10 is typically 25 to 35% too narrow, by our tests.", "With spin–orbit coupling a gap in r²SCAN+rVV10 is usually too narrow, so it needn't be nearer the real one than the gap without."], "caution": "The crystal's structure or ground state is in some doubt; see the notes after the results.", "values": {"mean_charges_e": {"Rb": 0.89, "Sb": 1.4, "Br": -0.61}, "charges_of_unlike_sites_e": {"Br1": -0.65, "Br2": -0.59}, "mean_basin_volumes_Å3": {"Rb": 31.9, "Sb": 19.7, "Br": 40.2}}, "structure": {"cell": {"a": 7.736, "c": 9.597}, "sites": [["Rb", "1a", 0, 0, 0], ["Rb", "2d", "1/3", "2/3", 0.3329], ["Sb", "2d", "1/3", "2/3", 0.8072], ["Br", "3e", 0.5, 0, 0], ["Br", "6i", 0.1658, 0.8342, 0.6582]], "relaxed_in": "r²SCAN+rVV10", "starting_structure": "a calculated one from the Materials Project"}, "ground_state": {"method": "r²SCAN+rVV10", "program": "our DFT code", "energy_above_hull_meV_per_atom": 14, "magnetic_order": "none"}, "notes_on_the_results": {"notes": ["The remaining notes are on the crystal's structure and ground state.", "The crystal lies 14 meV per atom above another structure of this formula, one from the Materials Project in space group P2_1/c."]}, "run_times": {"this_property": ["Our DFT code, r²SCAN+rVV10 single point with Bader charges (14 atoms, 100 k-points): 27 s on 4 vCPUs (AMD EPYC)."]}}